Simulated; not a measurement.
{"formula": "CaRu4B4", "space_group": "P4_2/n", "property": "electric field gradients and quadrupole couplings", "method": {"name": "r²SCAN", "program": "dft", "known_error": "In our tests on 74 crystals, 83 quadrupole couplings of various elements lay typically 10% from the measured ones, and within 25% four times in five, though small ones can be far off."}, "notes": ["The gradients are for atoms at rest. Vzz is the tensor's principal value of largest size. A coupling is the size of eQVzz/h, for the isotope's tabulated quadrupole moment Q (Stone, IAEA, INDC(NDS)-0833, 2021)."], "caution": "Some of these results are doubtful; see the notes after them.", "structure": {"origin_choice": 2, "cell": {"a": 7.393, "c": 4.057}, "sites": [["Ca", "2a", 0.25, 0.25, 0.25], ["Ru", "8g", 0.1084, 0.6373, 0.1365], ["B", "8g", 0.0487, 0.9195, 0.1376]], "relaxed_in": "r²SCAN", "starting_structure": "a calculated one from the Alexandria database"}, "values": {"sites": {"Ca": {"Vzz_1e21_V_per_m2": 3.69, "asymmetry": 0.0, "isotope": "43Ca", "quadrupole_coupling_size_MHz": 3.64, "highest_NQR_line_MHz": 0.78}, "Ru": {"Vzz_1e21_V_per_m2": 11.6, "asymmetry": 0.17, "isotope": "101Ru", "quadrupole_coupling_size_MHz": 129, "highest_NQR_line_MHz": 38.4}, "B": {"Vzz_1e21_V_per_m2": 1.44, "asymmetry": 0.41, "Vzz_axis": "at 88° to its shortest bond (to B)", "isotope": "11B", "quadrupole_coupling_size_MHz": 1.41, "highest_NQR_line_MHz": 0.724}}}, "ground_state": {"method": "r²SCAN", "program": "dft", "energy_above_hull_meV_per_atom": 18, "magnetic_order": "none"}, "notes_on_the_results": {"notes": ["By Löwdin's projections, B's p orbital along the axis of Vzz holds 0.75 electrons, and the two across it 0.90 each on average. These counts move charge from anions to cations, so they compare only between sites with like neighbours, and to about 0.03 electron. In our tests an imbalance of under 0.2 electron followed the gradient poorly.", "At Ca and Ru, a coarser mesh of k-points may change the gradient by up to a quarter, or by 0.04 × 10²¹ V/m² where it is small."]}, "run_times": {"this_property": ["r²SCAN single point with electric field gradients, 2 runs (18 atoms): 9 s (400 k-points) and 16 s (792 k-points) on 16 vCPUs (AMD EPYC).", "r²SCAN single point (18 atoms, 400 k-points): 14 s on 16 vCPUs (AMD EPYC).", "Together these used 10 vCPU-minutes."]}}